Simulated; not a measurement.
{"formula": "CuHg2InS4", "space_group": "Pmn2_1", "property": "effective masses", "method": {"name": "HSE06 with spin–orbit coupling and without phonons, as the bare bands' conductivity masses, averaged over each edge's carriers at 300 K", "program": "dft"}, "notes": ["The remaining notes are on the crystal's structure and ground state.", "r²SCAN puts Cu's and Ag's filled d levels too high, so such a compound's gap is typically 0.6 to 1.1 eV too narrow, and can close."], "caution": "Some of these results are doubtful; see the notes after them.", "structure": {"cell": {"a": 8.022, "b": 7.059, "c": 6.648}, "sites": [["Cu", "2a", 0, 0.1621, 0], ["Hg", "4b", 0.2488, 0.3318, 0.4942], ["In", "2a", 0, 0.8377, 0.4979], ["S", "2a", 0, 0.1577, 0.6538], ["S", "2a", 0, 0.8601, 0.1239], ["S", "4b", 0.2359, 0.3202, 0.1069]], "relaxed_in": "r²SCAN", "starting_structure": "a calculated one from the Alexandria database"}, "values": {"electron_mass_mₑ": 0.1, "electron_mass_in_the_lightest_direction_mₑ": 0.096, "electron_mass_in_the_heaviest_direction_mₑ": 0.11, "electron_density_of_states_mass_mₑ": 0.095, "effective_density_of_conduction_states_at_300_K_per_cm3": 7.3e+17, "hole_mass_mₑ": 1.3, "hole_mass_in_the_lightest_direction_mₑ": 1.1, "hole_mass_in_the_heaviest_direction_mₑ": 1.5, "hole_density_of_states_mass_mₑ": 1.3, "effective_density_of_valence_states_at_300_K_per_cm3": 3.7e+19}, "ground_state": {"method": "r²SCAN", "program": "dft", "energy_above_hull_meV_per_atom": 15, "magnetic_order": "none"}, "notes_on_the_results": {"notes": ["Electrons at 300 K, from the DFT code's levels in HSE06, with spin–orbit coupling. The sums are on a k-mesh of 36,720 points, calculated only where there are carriers. HSE06's levels were found at 47 distinct points, and give a gap of 0.72 eV. The electrons lie in one valley at Γ.", "Over all their valleys, the conductivity mass is 0.096 mₑ along c, 0.11 along b and 0.11 along a, with a harmonic mean of 0.10. The density-of-states mass is 0.095 mₑ, and so the complexity factor is 0.9, which is that mass over the conductivity mass's harmonic mean in all three directions, both unrounded, to the power 3/2. Among the calculated states within 0.1 eV of the edge, the next band lies at least 1.34 eV higher at the same wavevector.", "By our limits, HSE06 was made self-consistent on a thinned k-mesh here. In our tests such a mesh left light masses up to 7% off where the direct gap was under 0.8 eV.", "Holes at 300 K, from the DFT code's levels in HSE06, with spin–orbit coupling. The sums are on a k-mesh of 5,120 points, calculated only where there are carriers. HSE06's levels were found at 207 distinct points, and give a gap of 0.72 eV. The holes lie in one valley at Γ.", "Over all their valleys, the conductivity mass is 1.08 mₑ along a, 1.29 along b and 1.50 along c, with a harmonic mean of 1.27. The density-of-states mass is 1.29 mₑ, and so the complexity factor is 1.0, which is that mass over the conductivity mass's harmonic mean in all three directions, both unrounded, to the power 3/2. Among the calculated states within 0.1 eV of the edge, the next band lies at least 0.03 eV lower at the same wavevector.", "These values aren't quite converged: between two k-meshes the masses differ by up to 12%, and the complexity factors by up to 12%."], "on_the_method": {"known_error": "We have no test on so narrow a gap, and in our tests on 15 crystals without moments and with gaps over 1 eV, HSE06's electron masses were typically 10% from the measured ones, while holes' are less sure."}}, "run_times": {"this_property": ["HSE06 single point (16 atoms, 54 k-points): 39 s on 16 vCPUs (AMD EPYC).", "HSE06 single point (16 atoms, 54 k-points): 2.8 min on 16 vCPUs (AMD EPYC).", "HSE06 single point with band energies (16 atoms, 54 k-points, bands at 4 k-points): 78 s on 16 vCPUs (AMD EPYC).", "r²SCAN single point with band energies, 2 runs (16 atoms, 3×3×3 k-mesh, bands at 34 k-points): 17 to 19 s each on 16 vCPUs (AMD EPYC).", "HSE06+SOC single point with band energies, 39 runs (16 atoms, 24 k-points): from 5.8 min (bands at 6 k-points) to 17 min (bands at 8 k-points) on 16 vCPUs (AMD EPYC), summing to 7.1 h.", "Together these used 115 vCPU-hours."]}}